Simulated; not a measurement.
{"formula": "ZrNiAl", "space_group": "Pnma", "property": "orbital make-up of the electronic states", "method": {"name": "r²SCAN, with Löwdin's projections of the states", "program": "our DFT code", "known_error": "In our tests on 61 crystals, our DFT code and VASP agreed within 0.05 eV on a centre and 1 point on a share nine times in ten, but another choice of orbitals often changes a share by 10 to 60% of itself, and typically moves a centre by 0.1 eV, or by 0.3 for an early metal's d and 0.7 for a metal's p."}, "notes": ["Our DFT code projects the states on free atoms' orbitals, made orthogonal by Löwdin's method, and our own script averages over energy, so counts and shares are approximate.", "A shell's centre is the mean energy of the middle 80% of its filled states, over all its element's atoms, and its marks are the means around their 10% and 90% points. Its count includes its share of the bonds, so a formally empty shell has one too.", "Energies are from the Fermi level, and states are counted down to −12 eV, or −17 for Zr 4d and Al 3p. A shell may have gaps between its marks, so its centre is a mean and needn't be a level. Weight in a distant band can pull a mark far out, and the centre too.", "Densities of states are of both spins, and are converged to about 5%, except beside narrow peaks and in dips. Those at the Fermi level are averaged over about 0.1 eV, so beside a steep edge they take in its tail.", "The rest of the states lies in shells that aren't named, such as most elements' outer s, or in no orbital, as between the atoms. Most metals' empty p shells aren't projected on, so their neighbours' counts and shares take in part of that weight."], "structure": {"cell": {"a": 6.542, "b": 3.993, "c": 7.311}, "sites": [["Zr", "4c", 0.0178, 0.25, 0.18], ["Ni", "4c", 0.2663, 0.25, 0.8925], ["Al", "4c", 0.1486, 0.25, 0.5671]], "relaxed_in": "r²SCAN", "starting_structure": "a calculated one from the Alexandria database"}, "values": {"filled_shells": {"Zr 4d": {"electrons_per_atom": 3.1, "centre_eV": -2.14, "lower_mark_eV": -4.9, "upper_mark_eV": -0.3}, "Ni 3d": {"electrons_per_atom": 8.8, "centre_eV": -2.38, "lower_mark_eV": -3.3, "upper_mark_eV": -1.4}, "Al 3p": {"electrons_per_atom": 2.5, "centre_eV": -2.85, "lower_mark_eV": -6.0, "upper_mark_eV": -0.5}}, "states_at_the_fermi_level_per_eV_per_atom": 0.66, "mean_states_per_eV_per_atom_in_ranges_from_the_fermi_level": {"−1.5 to 0 eV": 0.73, "−0.3 to 0 eV": 0.84, "0 to 0.3 eV": 0.55, "0 to 1.5 eV": 0.66}, "shares_at_the_fermi_level_percent": {"Zr 4d": 48, "Al 3p": 20, "Ni 3d": 20, "the rest": 12}, "states_at_the_fermi_level_per_eV_per_atom_of_its_element": {"Zr 4d": 0.94, "Ni 3d": 0.39, "Al 3p": 0.4}}, "ground_state": {"method": "r²SCAN", "program": "our DFT code", "energy_above_hull_meV_per_atom": 48, "magnetic_order": "none"}, "notes_on_the_results": {"notes": ["Within 1.5 eV of the Fermi level the density of states, per eV and atom and averaged over about 0.1 eV, is highest (1.18) at +0.65 eV. It stays above half of that from +0.43 to +1.03 eV. Within 1.5 eV of the Fermi level it is lowest (0.22) at the upper end of that range.", "The remaining notes are on the crystal's structure and ground state.", "The crystal lies 48 meV per atom above another structure of this formula, one from the Materials Project in space group P-62m."]}, "run_times": {"this_property": ["Our DFT code, r²SCAN single point with density of states (12 atoms, 270 k-points, 1,530-point k-mesh for the density of states): 16 s on 16 vCPUs (AMD EPYC)."]}}